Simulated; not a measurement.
{"title": "Diffusion of Y through NbB₂, by Nb vacancies", "series": ["Guests in NbB₂, on the Nb site", "Y in conducting borides, oxides and phosphides, on a metal's site"], "method": "Plane-wave PAW DFT in our DFT code, in a neutral periodic cell of the ideal crystal, of fixed size, at 0 K, with no zero-point energy or spin–orbit coupling. The learned potential PET-OMat-S 1.0 proposed starting structures, and gives none of the values. r²SCAN relaxed them with quicker settings: a 2×2×2 k-mesh, a smearing of 0.2 eV, coarser grids, larger cores for a host's late metals, and plane waves that fade out around 390 eV. r²SCAN's energies are single points at those structures, on a 6×6×5 mesh (interpolated from a coarser one) with that cutoff at 390 eV and a search for lower electronic and magnetic states, and are extrapolated from a smearing of 0.1 eV to none. PBEsol, RPBE and optB86b-vdW gave single points on the coarse mesh, with spin only where r²SCAN has moments and with those structures stretched to each one's own lattice, and take r²SCAN's correction for the mesh.", "search": "The potential found 10 forms and tried 44 paths between them. r²SCAN then made 11 relaxations, screened the saddles that could matter by single points, and made 4 climbing-image elastic bands, from bent starts. No saddle's vibrations were calculated. The search allows one vacancy, within 5.6 Å of the guest, and at most one host atom on a wrong site, so it leaves out clusters of vacancies. This is diffusion through the perfect lattice, while in a real film grain boundaries are often much faster.", "definitions": "The migration barrier is the highest saddle of the lowest path found on which the guest can travel without end, over the defect's lowest form. The pair has to travel as a whole, so the vacancy must also get round the guest, or leave it and come back. A binding energy is positive where the two attract. The activation energies are the highest saddle over the lone guest on its site, with and without the cost of making the vacancy, and hold at low temperature while few guests are paired. But where a vacancy costs less than the binding energy, most guests on these sites are paired in equilibrium, so the one with equilibrium vacancies counts from the pair, and equals the migration barrier. Clusters aren't allowed for. A guest that prefers another sort of site has to pay that difference too. A removed host atom joins its own pure element (body-centred cubic Nb; α-rhombohedral B), so energies for different sites aren't for one equilibrium. A relaxation volume is by how much the defect would swell the crystal at a fixed shape (which the bulk modulus also assumes), and directions are on the conventional cell's three axes.", "known_errors": "Against measurements, the main method's activation energies with equilibrium vacancies, taken at a pure element's chemical potential or midway between the two and not at these records' narrower limits, were 51% off on average (2.25 eV, and at worst 101% too high, for Mo in MoSi₂) for 10 cases in TiC, ZrC, NbC, NiAl, MoSi₂, TiSi₂, CoSi₂ and TiN, and 9 were too high. That misses our mark for the values. The other functionals erred alike. The cell's size and the search's limits explain a part. The rest, which wasn't tested, is probably that real samples are off stoichiometry, and diffuse by clusters of defects or along boundaries. So diffusion in a real film may be many decades faster. The barrier wasn't checked apart from the other terms. In tests, a final mesh 1.6 times as dense moved 9 barriers by 0.01 eV on average (0.4% of their size, and 0.03 eV at most), and 21 vacancies' formation energies by 0.03 eV on average (1.4% of their size, and 0.13 eV at most). Cells of twice the size moved 14 barriers by 0.09 eV on average (3.0% of their size, and 0.39 eV at most), and 12 vacancies' formation energies by 0.07 eV on average (2.3% of their size, and 0.29 eV at most). VASP in our DFT code's place moved 7 barriers by 0.01 eV on average (0.3% of their size, and 0.02 eV at most), and 4 vacancies' formation energies by 0.01 eV on average (0.3% of their size, and 0.02 eV at most). The search can miss a lower path or form. Of 53 routes that a test searched again, twice as hard and with other potentials, 4 ended with a saddle or a resting form over 0.1 eV lower, and 2 with one that much higher, by up to 23% of the barrier. Binding energies are less sure in proportion. The denser mesh moved 7 of them by 0.03 eV on average (9% of their size, and 0.06 eV at most), and the larger cells moved 10 by 0.04 eV (10%, and 0.14 eV at most).", "host": {"name": "NbB₂", "structure": "AlB₂ type", "space_group": "P6/mmm (191)", "r²SCAN lattice constants, Å": [3.102, 3.102, 3.324], "r²SCAN bulk modulus, GPa": 297, "supercell": "192 sites, at least 12.41 Å from their images", "formation energy, eV per atom": {"r²SCAN": -0.75, "PBEsol": -0.79, "RPBE": -0.71, "optB86b-vdW": -0.74}, "r²SCAN mean Bader charges, e": {"Nb": 1.42, "B": -0.71}}, "values": {"migration barrier, eV": {"r²SCAN": 5.99, "PBEsol": 6.33, "RPBE": 5.86, "optB86b-vdW": 5.98}, "vacancy's formation energy, eV": {"against pure Nb": {"r²SCAN": 1.35, "PBEsol": 1.87, "RPBE": 1.36, "optB86b-vdW": 1.57}}, "binding energy of the lowest pair, eV": {"r²SCAN": 0.04, "PBEsol": 0.03, "RPBE": 0.03, "optB86b-vdW": 0.03}, "activation energy at a fixed concentration of vacancies, eV": {"r²SCAN": 5.95, "PBEsol": 6.3, "RPBE": 5.83, "optB86b-vdW": 5.95}, "r²SCAN binding energy of a pair 5.37 Å apart, eV": 0.04, "the path's highest hop that moves the guest": {"in which": "the guest moves 3.02 Å", "its top over the lowest pair, eV": {"r²SCAN": 5.32, "PBEsol": 5.54, "RPBE": 5.18, "optB86b-vdW": 5.31}}, "directions": "That barrier is for travel within the (0 0 1) plane or any equivalent. A vacancy that goes further than 5.6 Å from the guest wasn't tried, and might open more directions at that barrier.", "migration barrier in all three dimensions (an upper bound), eV": {"r²SCAN": 9.86, "PBEsol": 10.05, "RPBE": 9.42, "optB86b-vdW": 9.8}, "agreement": "r²SCAN, PBEsol, RPBE and optB86b-vdW put the migration barrier from 5.86 to 6.33 eV, a spread of 8% of r²SCAN's value."}, "rates": {"about": "Each is log₁₀ of a rate in s⁻¹, as ν exp(−E/kT) with that functional's energy. ν is 5.8 THz, the frequency in a sine-shaped well of the limiting hop's r²SCAN height, length and mass. That leaves out the entropy and the number of equivalent hops, which can add two or more decades, and an error of 0.1 eV is 0.75 decades at 400 °C.", "one pair's passages over the highest saddle": {"100 °C": {"r²SCAN": -68.2, "PBEsol": -72.7, "RPBE": -66.4, "optB86b-vdW": -68.0}, "400 °C": {"r²SCAN": -32.1, "PBEsol": -34.6, "RPBE": -31.1, "optB86b-vdW": -32.0}, "800 °C": {"r²SCAN": -15.4, "PBEsol": -17.0, "RPBE": -14.8, "optB86b-vdW": -15.3}}}, "the lowest form, in r²SCAN": {"form": "The guest is on a site of Nb, 0.0 Å from its centre. Empty site: Nb (5.4 Å from the guest).", "guest's nearest atoms' distances, Å": {"B": [2.49, 2.49, 2.49, 2.49, 2.49, 2.49, 2.49, 2.49, 2.49, 2.49, 2.5, 2.5], "Nb": [3.12, 3.12, 3.12, 3.12, 3.13, 3.13]}, "guest's Bader charge, e": 1.52, "guest's Bader volume, Å³": 11.1, "guest's moment, μB": 0.0, "relaxation volume, Å³": 1.8, "atoms around the guest (x y z from it, Å)": "B -1.57 -0.91 -1.71; B 1.57 -0.91 1.71; B 1.57 -0.91 -1.71; B -1.57 0.91 1.70; B 1.57 0.91 -1.70; B -1.57 -0.91 1.71; B -1.57 0.91 -1.70; B 1.57 0.91 1.71; B 0.00 1.82 1.70; B 0.00 1.82 -1.70; B 0.00 -1.83 -1.70; B 0.00 -1.83 1.70; Nb -3.12 0.00 0.00; Nb 3.12 0.00 0.00; Nb 1.55 -2.71 0.00; Nb -1.55 -2.71 0.00; Nb 1.56 2.71 0.00; Nb -1.57 2.71 0.00; Nb 0.00 -0.01 -3.36; Nb 0.00 -0.01 3.36"}, "the highest saddle, in r²SCAN": {"on a hop in which": "an atom of Nb moves 3.06 Å", "that atom's nearest atoms' distances, Å": {"B": [2.12, 2.12, 2.19, 2.19, 2.7, 2.7, 2.74, 2.74], "Nb": [2.63]}, "guest's nearest atoms' distances, Å": {"B": [2.47, 2.47, 2.48, 2.48, 2.5, 2.5, 2.5, 2.5, 2.52, 2.52, 2.52, 2.52], "Nb": [3.09, 3.1, 3.16, 3.16, 3.19]}, "guest's Bader charge, e": 1.56, "guest's Bader volume, Å³": 11.3, "guest's moment, μB": 0.0, "relaxation volume, Å³": 9.4, "atoms around the guest (x y z from it, Å)": "B 1.56 -0.87 -1.72; B 1.56 -0.87 1.72; B 0.01 -1.80 -1.70; B 0.01 -1.80 1.70; B -1.59 -0.85 -1.73; B -1.59 -0.85 1.73; B 1.55 0.96 -1.71; B 1.55 0.96 1.71; B -1.59 0.96 -1.70; B -1.59 0.96 1.70; B -0.02 1.87 -1.69; B -0.02 1.87 1.69; Nb -1.72 -2.56 0.00; Nb 3.10 0.07 0.00; Nb -3.16 0.09 0.00; Nb 1.54 2.76 0.00; Nb -1.59 2.77 0.00; Nb -0.02 0.07 -3.38; Nb -0.02 0.07 3.38"}, "path": {"about": "Energies here are r²SCAN's with the quicker settings, over form A, which is the lowest with the final ones. These hops can be repeated without end, and each round advances the guest by 1.55 Å along [1 0 0] on average.", "forms": {"A": {"energy, eV": 0.0, "form": "The guest is on a site of Nb, 0.0 Å from its centre. Empty site: Nb (5.4 Å from the guest)."}, "B": {"energy, eV": 0.28, "form": "The guest is on a site of Nb, 0.04 Å from its centre. Empty site: Nb (3.1 Å from the guest)."}}, "hops": [{"from": "A", "to": "B", "in which": "an atom of Nb moves 3.06 Å", "top, eV": 5.97}, {"from": "B", "to": "B", "in which": "the guest moves 3.02 Å", "top, eV": 5.28}, {"from": "B", "to": "A", "in which": "an atom of Nb moves 3.06 Å", "top, eV": 5.97}]}, "notes_on_the_results": {"doubts": ["In r²SCAN this ideal crystal would gain by forming vacancies at any chemical potentials, so a real one probably differs from it, and nothing is given for an equilibrium."]}, "run_times": ["r²SCAN relaxation of the perfect supercell, in our DFT code (192 atoms): 84 s on 16 vCPUs (AMD EPYC).", "r²SCAN single points at the full cutoff, on the fine mesh with a search for lower electronic states, and on the coarse mesh, in our DFT code, 2 runs (191 to 192 atoms): 730 to 821 s each on 16 vCPUs (AMD EPYC).", "single points in PBEsol, RPBE, optB86b-vdW, in our DFT code, 2 runs (191 to 192 atoms): 158 to 238 s each on 8 vCPUs (AMD EPYC).", "relaxations of a reference crystal or molecule in each functional, in our DFT code, 8 runs (1 to 36 atoms): 5 to 49 s each on 8 vCPUs (AMD EPYC, Intel Xeon).", "a search for forms and paths with the learned potential PET-OMat-S 1.0, which only proposes structures (191 atoms): 2,258 s on 8 vCPUs (AMD EPYC).", "a stretch of the search for the lowest path, which is many r²SCAN relaxations and elastic bands, in our DFT code (191 atoms): 128 s on one H100.", "r²SCAN single points at the full cutoff, on the fine mesh with a search for lower electronic states, and on the coarse mesh, in our DFT code, 6 runs (191 to 192 atoms): 32 to 61 s each on one H100.", "single points in PBEsol, RPBE, optB86b-vdW, in our DFT code, 2 runs (191 to 192 atoms): 12 to 63 s each on one H100.", "a search for single sites' forms with the learned potential PET-OMat-S 1.0, which only proposes structures, 2 runs (191 to 192 atoms): 68 to 722 s each on 4 vCPUs (AMD EPYC, Intel Xeon).", "r²SCAN relaxations of one site, in our DFT code, 2 runs (191 to 192 atoms): 99 to 116 s each on 8 vCPUs (AMD EPYC, AMD EPYC 9755)."]}